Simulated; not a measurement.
{"formula": "Ca3Ru4Si4", "space_group": "I-43m", "property": "plasma frequency and Fermi velocity", "method": {"name": "r²SCAN", "program": "The DFT code and BoltzTraP2 26.3.1", "known_error": "In our tests on 28 metals, its plasma frequencies missed the measured ones by 13% in the median and were mostly too high, most of all in the magnets Fe and FeSn, at 1.7 and 2.6 times the measured."}, "notes": ["BoltzTraP2 interpolated the bands from 47 irreducible k-points. The sums over the Fermi surface are at 300 K, without spin–orbit coupling. The plasma frequency is Drude's, unscreened. All electrons are taken to have one mean free path λ, which isn't calculated. Correlations that make electrons heavier are left out."], "structure": {"cell": {"a": 7.407}, "sites": [["Ca", "6b", 0, 0.5, 0.5], ["Ru", "8c", 0.1371, 0.1371, 0.1371], ["Si", "8c", 0.3194, 0.3194, 0.3194]], "relaxed_in": "r²SCAN", "starting_structure": "a calculated one from the Alexandria database"}, "values": {"plasma_frequency_eV": 1.76, "rms_fermi_velocity_1e5_m_per_s": 3.13, "resistivity_times_mean_free_path_1e-16_ohm_m2": 51.7}, "ground_state": {"method": "r²SCAN", "program": "dft", "energy_above_hull_meV_per_atom": 39, "magnetic_order": "none"}, "notes_on_the_results": {"notes": ["On their own k-mesh, these sums have 0.22 states per eV and atom at the Fermi level."]}, "run_times": {"this_property": ["r²SCAN single point with band energies, 2 runs (11 atoms, 6×6×6 k-mesh): 15 s (bands at 29 k-points) and 21 s (bands at 47 k-points) on 4 vCPUs (AMD EPYC).", "r²SCAN single point with band energies (11 atoms, 6×6×6 k-mesh, bands at 320 k-points): 25 s on 16 vCPUs (AMD EPYC).", "BoltzTraP2, band interpolation and Boltzmann transport, 2 runs (11 atoms, 7 bands): 3 s (29 irreducible k-points) and 3 s (47 irreducible k-points) on 4 vCPUs (AMD EPYC).", "Together these used 9.5 vCPU-minutes."]}}